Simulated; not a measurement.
{"formula": "Sr2ZnWO6", "space_group": "P2_1/c", "property": "point defect", "of": {"defect": "Fe on Zn's site"}, "method": {"name": "r²SCAN supercell at one k-point, searched from several starting structures in PBEsol, corrected for its size, and set against HSE06's band edges", "program": "VASP 6.6.1, with our DFT code for the band edges and the permittivity, and pydefect 0.10.1 for the correction", "known_error": "Twenty-nine levels of Ti to Cu, nearly all in tetrahedral semiconductors, were 0.2 eV from measured ones on average, but both in gaps of over 3.5 eV were 0.8 too high; formation energies were 0.5 eV off for Schottky and Frenkel pairs, nearly all in halides, and a like calculation of neutral oxygen vacancies was 0.8 eV off."}, "notes": ["Charges from +4 to −2 were calculated, in a supercell of 80 atoms whose images lie 11.2 Å apart. There, at one mean-value k-point, away from Γ, VASP relaxed 38 defect structures with PBEsol, and then, with r²SCAN, the best at each charge that the defect held. A relaxation stops, often at its first step in the second functional, once it is predicted to gain under 4 meV more in the first or 8 meV in the second, and that gain is counted. One that runs out of steps may have up to 50 meV left. The size correction (after Kumagai and Oba) uses a static permittivity of 25 to 32 by axis.", "The remaining notes are on the crystal's structure and ground state.", "In a wide-gap oxide of Ti, V, Nb, Ta, Mo or W, the gap in r²SCAN is typically 0 to 15% below the measured edge of absorption, by our tests.", "With spin–orbit coupling a gap in r²SCAN is usually too narrow, so it needn't be nearer the real one than the gap without."], "caution": "Some of these results are doubtful; see the notes after them.", "structure": {"cell": {"a": 5.627, "b": 5.607, "c": 9.713, "beta": 125.35}, "sites": [["Sr", "4e", 0.2524, 0.017, 0.7495], ["Zn", "2a", 0, 0, 0], ["W", "2d", 0.5, 0, 0.5], ["O", "4e", 0.2077, 0.0063, 0.2609], ["O", "4e", 0.2666, 0.7173, 0.0273], ["O", "4e", 0.3125, 0.2373, 0.0279]], "relaxed_in": "r²SCAN", "starting_structure": "a measured one from the Crystallography Open Database"}, "values": {"host_band_gap_eV": 4.58, "stable_charges": [3, 2, 1, 0, -1, -2], "further_charges_may_be_stable": true, "transition_levels": [{"charges": "+3/+2", "above_valence_band_eV": 1.2, "below_conduction_band_eV": 3.38}, {"charges": "+2/+1", "above_valence_band_eV": 1.37, "below_conduction_band_eV": 3.22}, {"charges": "+1/0", "above_valence_band_eV": 3.12, "below_conduction_band_eV": 1.46}, {"charges": "0/-1", "above_valence_band_eV": 3.94, "below_conduction_band_eV": 0.64}, {"charges": "-1/-2", "above_valence_band_eV": 4.19, "below_conduction_band_eV": 0.39}], "formation_energy_with_fermi_level_at_valence_band_top_eV": {"+3": -5.61, "+2": -4.41, "+1": -3.04, "0": 0.08, "-1": 4.02, "-2": 8.21}, "formation_energy_with_fermi_level_in_mid_gap_eV": -0.75, "growth_for_these_energies": {"favours_the_defect": "most", "chemical_potentials_from_elements_at_0_K_eV": {"Fe": 0.0, "Zn": -0.32}, "in_equilibrium_with": ["elemental Fe", "solid Sr₂WO₅ from our own calculations", "solid Sr₅Fe₃W₂O₁₅ (structure by analogy)", "solid SrWO₄ from the Materials Project"]}, "unpaired_electrons": {"+3": 3, "+2": 4, "+1": 5, "0": 4, "-1": 3, "-2": 2}, "capture_of_a_carrier": {"charge_before": 0, "captures": "hole", "zero_phonon_line_eV": 3.12, "relaxation_energy_eV": 0.7, "mean_phonon_energy_meV": 84, "huang_rhys_factor": 8.4, "classical_barrier_to_nonradiative_capture_eV": 2.07, "emission_peak_if_radiative_eV": 2.41, "emission_width_at_300_K_eV": 0.59}}, "ground_state": {"method": "r²SCAN", "program": "our DFT code", "energy_above_hull_meV_per_atom": 0, "magnetic_order": "none"}, "notes_on_the_results": {"notes": ["The perfect crystal gains by a distortion that a defect or a carrier set off in another calculation, so it is probably unstable at 0 K, and these numbers are for the undistorted form.", "Aligned by the mean electrostatic potential, HSE06's valence-band top lies 0.88 eV below r²SCAN's, and its conduction-band bottom 0.37 eV above r²SCAN's, whose gap is 3.32 eV with the supercell's settings. These values leave out spin–orbit coupling, which narrows the ground state's gap by 0.10 eV. Unless it is said below, a deep level stays put while those edges move, so its depth changes by that edge's shift.", "At a charge of 0, with four unpaired electrons and 88% of the atoms' spin on one Fe, it has 6 O at 2.05 to 2.09 Å, where Zn had 6 O at 2.09 Å. At a charge of −1, with three unpaired electrons and 75% of the atoms' spin on one Fe, it has 6 O at 2.07 Å, where Zn had 6 O at 2.09 Å. At a charge of +1, with five unpaired electrons and 84% of the atoms' spin on one Fe, it has 6 O at 2.03 Å, where Zn had 6 O at 2.09 Å. At a charge of +2, with four unpaired electrons and 85% of the atoms' spin on one Fe, it has 6 O at 1.88 to 2.15 Å, where Zn had 6 O at 2.09 Å. At a charge of −2, with two unpaired electrons and 62% of the atoms' spin on one Fe, it has 6 O at 2.06 Å, where Zn had 6 O at 2.09 Å.", "At a charge of 0 the defect can capture a hole from the valence-band top, which frees 3.12 eV. The atoms then move, by 1.6 amu^½ Å in mass-weighted distance, and give 0.70 eV to phonons, so the emission peaks at 2.41 eV. Of that relaxation, 0.38 eV is the correction for the cell's size, mostly for the ions' polarisation beyond it. The motion and its forces are only those within the cell. By the forces that set off that motion, the phonons' mean energy is 84 meV, and so the Huang–Rhys factor is 8.4. That makes the band 0.57 eV wide at half its height in the cold, and 0.59 eV at 300 K. The two states' parabolas cross 2.1 eV up, which is the classical barrier to capture without light. Any error in HSE06's gap passes into these energies. Stiff modes rule the phonons' mean energy, so the Huang–Rhys factor is a lower bound. This isn't the light of a transition within Fe's own d or f shells, which wasn't calculated. The hole is taken from its band's edge, though by this method it first traps itself in this crystal, by 0.48 eV, which would lower the zero-phonon line by as much. In our tests in GaN, this method's emission peaks were 0.15 to 0.9 eV too low.", "At a charge of +2 at least one starting structure didn't settle, or rearranged the whole cell, and is left out. Where Fe has a partly filled d or f shell, its levels are less sure, since r²SCAN misplaces such a shell. At a charge of +4 a state with two unpaired electrons lay lowest in PBEsol, but had some of its charge in a band. So the one that was kept, with no unpaired electrons, may be an excited state, and that charge more stable than it seems.", "With the Fermi level at the valence-band top, the formation energy is −4.54 eV at a charge of +4. By these runs that charge is never stable, and in a larger cell the defect may not keep it.", "O₂ is taken as no richer than at 1000 K and 1 bar, and all else is at 0 K. With the Fermi level less than 3.04 eV above the valence-band top, or less than 0.56 eV below the conduction-band bottom, its energy is below zero, so it would form until it had pushed the Fermi level back.", "By this method, the last electron at a charge of −1 and −2 is bound hardly more deeply, if at all, than one that traps itself in the perfect crystal, which gains 0.57 eV with its self-interaction avoided. So it may belong or pass to the host, and those charges may not be stable. The charge +2 is stable by only 0.08 eV, which is within this method's error, so it may not be stable at all. Its structure at a charge of +3 isn't described here, and may differ by bonds that are broken or made. An electron that might trap itself beside it wasn't sought. Only the nearest neighbours are listed, so longer bonds may be left out. In such a compound of W, HSE06's gap may be too wide as well as too narrow, and the levels' depths err with it. The edges' error also passes into the formation energies of charged states, and of those with a shallow or localised carrier."]}, "run_times": {"this_property": ["Our DFT code, r²SCAN single point (20 atoms, 36 k-points): 8 s on 4 vCPUs (AMD EPYC 9R45).", "Our DFT code, HSE06 single point with band energies (20 atoms, 24 k-points, bands at 6 k-points): 1.9 min on 16 vCPUs (AMD EPYC).", "Our DFT code, r²SCAN single point with band energies (20 atoms, 80 k-points, bands at 4 k-points): 14 s on 4 vCPUs (AMD EPYC).", "Our DFT code, r²SCAN DFPT Γ-point phonons, permittivity and Born charges with their ground state (20 atoms, 36 k-points, further k-points of its own for the field's response): 29 s on 16 vCPUs (AMD EPYC).", "pydefect, finite-size charge corrections, 42 runs: 2 to 3 s each on 4 vCPUs, summing to 1.7 min.", "Its runs, timed or not, include those on the perfect crystal, and any on an element, but not those behind its hull of competing phases."]}}